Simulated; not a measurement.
{"step": "WOI4* → WOI3* + I*", "face": "W(110)", "about": "Part of a network of reactions for the thermal atomic layer deposition of W on itself. The slab was cut from the crystal at rev-vdW-DF2's lattice (a = 3.172 Å), and is 6.7 Å thick, with its lowest 50% of atoms held. In rev-vdW-DF2's tests of this slab with Cl, CO and an adatom, a finer k-mesh than the energies' moved an energy of adsorption by up to 0.04 eV (2.1%), a wider cell (where the site was the same) by 0.010 eV (0.5%), and more held layers by 0.02 eV (0.8%), where the percentages are of those energies' mean size.", "method": "Plane-wave PAW DFT in our DFT code. rev-vdW-DF2 made the structures and vibrations, from starts that learned potentials proposed, and r²SCAN+rVV10, optB88-vdW and RPBE are single points on those structures. optB88-vdW is close kin to rev-vdW-DF2, so their agreement shows little, and RPBE has no dispersion, so it binds large fragments too weakly. A star marks what is adsorbed. Each fragment is alone in its cell on a clean face, where a film that grows is crowded and rough. Energies are electronic, with no zero-point energy unless they say so. The slab is W64, with its lowest 32 atoms held, in a cell of 1.14 nm² by 25 Å, with a dipole correction. Its k-mesh is 3×3 for structures and 3×3 for energies, which are extrapolated from a Gaussian smearing of 0.2 eV. Each energy had a search for lower electronic states. rev-vdW-DF2's also tested for a magnet, and the other methods have spin only where it found one. Wavenumbers are with the slab held still, so by the reduced mass the stretch of a bond to one of its atoms is too low, by up to about half where that atom is much the lighter. Reactants and products are each at their lowest found, and apart, from runs that aren't among those timed here. Free molecules and solids were relaxed in rev-vdW-DF2 too, in cells and meshes of their own, and each method has one cutoff for them and the slab. Atoms count as bonded within 1.22 times the sum of their covalent radii plus 0.1 Å, and hollows of different stacking aren't told apart.", "search": "The learned potential PET-MAD began 18 scans and 40 guesses with the bonds half made, and refined the lowest, which it also tried at 24 other places. Another learned potential climbed from 32 copies of the lowest tops. DFT tried 3 of the lowest paths, and a lower one may exist. Moves between sites and conformers are taken to be faster than the step. One calculator jumped between all these structures, which is the likely cause of any warning on its trajectory's energy.", "known_errors": ["Against 15 barriers of small molecules on Ru, Rh, Ir and NiAl, derived from measurements (three are those of functionals that match molecular beams, one of them RPBE), the mean absolute error was 0.41 eV (46% of the mean size) in rev-vdW-DF2, 0.50 (55%) in r²SCAN+rVV10, 0.35 (39%) in optB88-vdW and 0.16 (18%) in RPBE. On average rev-vdW-DF2 put the 7 from the gas 0.56 eV (77%) too low, the 5 splittings on the surface 0.29 eV (31%) too low and the 3 recombinations 0.28 eV (22%) too high. In rev-vdW-DF2, 29 differences between them of over 0.2 eV (0.87 on average) were 58% off, and 86% had the right sign. So rev-vdW-DF2 missed our pass mark (0.2 eV and 25%, with differences under 50% off and 85% right in sign). RPBE met it. Trends between faces are barely tested. No measured case had a halogen, a precursor or a large ligand, or was on Mo or a silicide.", "In all 26 whole reactions that were checked against tabulated enthalpies (of metal halides, carbonyls and RuO₄), all four methods put the way from the gaseous precursor to the film too far uphill, by a mean 1.6 to 1.9 eV a molecule (47% to 57% of the mean size). Their spread doesn't show this error, and how it's shared among the steps is unknown.", "A random 162 steps were searched again on PET-MAD alone, about three times as hard and from another seed. In rev-vdW-DF2 its top was over 0.1 eV lower (about 14% of a typical barrier) in 24, and that much higher in 11. Only 10 of the lower ones were converged saddles that lead to the products, and those were at most 0.5 eV lower.", "As a test of the program alone, VASP made r²SCAN+rVV10 single points on the same structures for 1099 steps of smaller fragments without spin. Its barriers differed from our DFT code's by a mean 0.004 eV (0.6% of their mean size), and by at most 0.03."], "outcome": "The top is a saddle that was converged on DFT's forces, with a negative curvature along its mode. DFT relaxations from its two sides gave the structures before and after it. Those could stop at 0.05 eV/Å, so either may be a shelf and no true minimum.", "top_above_the_free_molecule_eV": {"rev-vdW-DF2": -7.06, "r²SCAN+rVV10": -7.9, "optB88-vdW": -6.82, "RPBE": -4.74, "range": "3.16 eV, 48% of their mean size (1.08 eV without RPBE)", "signs": "agree"}, "rates": {"about": "By transition-state theory, at kT/h over the highest in free energy of the top and the two sides, with no tunnelling, diffusion or count of equivalent paths. Where two fragments meet, a constant is per site, and is to be multiplied by both coverages. The adsorbate's atoms vibrate harmonically on a rigid slab, with imaginary modes and those under 50 cm⁻¹ raised to that, which understates the entropy of what is loosely bound.", "°C": [200, 300, 400], "backward": {"rev-vdW-DF2_zero_point_change_to_the_top_eV": 0.0, "rev-vdW-DF2_prefactor_over_the_top_at_300_°C_per_s": "2.1e+12", "log10_rate_constant_per_s": {"rev-vdW-DF2": [2.0, 3.8, 5.1], "r²SCAN+rVV10": [0.8, 2.8, 4.2], "optB88-vdW": [2.8, 4.5, 5.6], "RPBE": [4.3, 5.7, 6.7], "range": [3.5, 2.9, 2.5], "range_without_RPBE": [2.0, 1.7, 1.4]}}}, "in_rev-vdW-DF2": {"apart": {"WOI3*": "W to 3 W; I to 3 W (×2); I to 2 W; O to 1 W", "I*": "I to 3 W"}, "along_the_path": {"before": {"eV_against_the_top_on_the_structures_mesh": -0.03, "parting_W1–I4_Å": 2.94, "bonded": "W to 3 W; I to 2 W; I to 3 W (×2); O to 1 W"}, "top": {"eV_against_the_top_on_the_structures_mesh": 0.0, "parting_W1–I4_Å": 3.22, "bonded": "W to 3 W; I to 2 W; I to 4 W; I to 3 W; O to 1 W"}, "after": {"eV_against_the_top_on_the_structures_mesh": -0.44, "parting_W1–I4_Å": 3.99, "bonded": "W to 3 W; I to 3 W (×3); O to 1 W"}}, "at_the_top": {"bonds_to_the_slab_Å": {"W1–W(s)": [2.62, 2.66, 2.91], "I2–W(s)": [2.82, 2.84], "I4–W(s)": [2.82, 2.83, 3.08, 3.31], "I5–W(s)": [2.81, 2.87, 3.11], "O6–W(s)": [1.99]}, "own_bonds_Å": {"W1–I2": 3.05, "W1–I3": 2.75, "W1–I4": 3.22, "W1–I5": 3.13, "W1–O6": 1.85}, "bader_charge_e": -1.46, "bader_charges_e": {"W1": 0.91, "I2": -0.33, "I3": -0.44, "I4": -0.29, "I5": -0.29, "O6": -1.01}, "work_function_eV": {"clean": 5.02, "with_it": 4.87}, "d_band_centre_of_the_bonded_atoms_when_clean_eV": 0.0, "largest_move_of_a_slab_atom_Å": 0.2, "wavenumbers_cm-1": "40i 27 36 49 65 74 77 80 83 96 105 116 123 130 175 233 441 639", "structure_Å": "W1 0.00 0.00 2.22; I2 -3.04 -0.06 2.49; I3 -0.37 -0.80 4.83; I4 1.67 -2.75 2.30; I5 -0.62 3.06 2.41; O6 1.65 0.85 2.17; W(s) -0.09 -1.53 0.10; W(s) -1.00 1.11 0.02; W(s) 1.81 1.04 0.19; W(s) -2.80 -1.55 0.08; W(s) -3.78 1.10 0.02; W(s) 0.83 -4.14 0.00; W(s) 3.63 -4.12 0.01; W(s) 2.71 -1.53 -0.03; W(s) -1.96 3.69 0.02; W(s) 0.87 3.67 0.03"}}, "notes": ["WOI4* has no energy, as it relaxed to WI* + 3 I* + O*.", "No barrier was sought between the gas and its adsorbed state."], "run_times": ["a search for a fragment's poses with the learned potential PET-MAD (70 atoms): 402 s on 16 vCPUs (AMD EPYC).", "a search for a step's saddles with the learned potential PET-MAD (70 atoms): 673 s on 16 vCPUs (Intel Xeon).", "rev-vdW-DF2 search for a saddle and its ends in our DFT code, with the learned potential PET-MAD choosing the steps, 2 runs (70 atoms): 2,297 to 11,515 s each on 16 vCPUs (Intel Xeon).", "rev-vdW-DF2 relaxation of a slab in our DFT code (64 atoms): 78 s on 16 vCPUs (Intel Xeon).", "rev-vdW-DF2 single point on a slab in our DFT code, with a search for lower electronic states, 3 runs (64 to 70 atoms): 122 to 403 s each on 16 vCPUs (AMD EPYC, Intel Xeon).", "r²SCAN+rVV10 single point on a slab in our DFT code, with a search for lower electronic states, 2 runs (64 to 70 atoms): 151 to 196 s each on 16 vCPUs (AMD EPYC).", "optB88-vdW single point on a slab in our DFT code, with a search for lower electronic states, 2 runs (64 to 70 atoms): 45 to 79 s each on 16 vCPUs (AMD EPYC, Intel Xeon).", "RPBE single point on a slab in our DFT code, with a search for lower electronic states, 2 runs (64 to 70 atoms): 29 to 94 s each on 16 vCPUs (AMD EPYC, Intel Xeon).", "searches for saddles and their ends with a learned potential, and not DFT (70 atoms): 20 s on one shared H100.", "rev-vdW-DF2 force constants of an adsorbate by finite differences in our DFT code (70 atoms): 1,684 s on 16 vCPUs (AMD EPYC)."]}